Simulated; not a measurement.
{"formula": "MgGe2Te3", "space_group": "Immm", "property": "lattice thermal conductivity", "of": {"temperature_K": 300}, "method": {"name": "harmonic phonons by finite displacements in r²SCAN+rVV10", "program": "Our DFT code for the forces and phonopy 4.13 for the interpolation, with our own scripts for the force constants and sums", "known_error": "In our tests of r²SCAN, 11 of 136 crystals with a measured structure had an imaginary mode, and in 7 crystals whose lowest mode was at 20i to 73i cm⁻¹, VASP's lay within 9 cm⁻¹ of it."}, "notes": ["The values leave out spin–orbit coupling."], "caution": "Some of these results are doubtful; see the notes after them.", "values": {"conductivity_W_per_m_K": null}, "structure": {"cell": {"a": 4.228, "b": 5.926, "c": 12.592}, "sites": [["Mg", "2a", 0, 0, 0], ["Ge", "4i", 0, 0, 0.3343], ["Te", "2d", 0.5, 0, 0.5], ["Te", "4j", 0.5, 0, 0.1662]], "relaxed_in": "r²SCAN+rVV10", "starting_structure": "a calculated one from the Alexandria database"}, "ground_state": {"method": "r²SCAN+rVV10", "program": "our DFT code", "energy_above_hull_meV_per_atom": 61, "magnetic_order": "none"}, "notes_on_the_results": {"notes": ["No conductivity was calculated, since the Boltzmann equation needs every phonon to be real.", "There are imaginary modes at 3 of the 5 wavevectors that were calculated. The lowest calculated mode is 82i cm⁻¹ at Γ. It has 65% of its kinetic energy on Ge and 35% on Te, and moves the atoms mostly along b. Ge moves furthest. So the crystal would distort at 0 K, unless zero-point motion prevents it. Heat can make such a structure stable, which harmonic phonons can't show.", "The remaining notes are on the crystal's structure and ground state.", "In r²SCAN+rVV10, a gap as narrow as this crystal's is often half the real one, or less."]}, "run_times": {"this_property": ["Our DFT code, r²SCAN+rVV10 single point (6 atoms, 384 k-points): 41 s on 4 vCPUs (Intel Xeon).", "Our DFT code, r²SCAN+rVV10 single point, 31 runs: from 8 s (6 atoms, 384 k-points) to 43 s (12 atoms, 192 k-points) on 16 vCPUs, summing to 13 min.", "Our DFT code, r²SCAN DFPT permittivity and Born charges with their ground state (6 atoms, 243 k-points, 1,125-point k-mesh for the density and further k-points of its own for the field's response): 6.1 min on 16 vCPUs (Intel Xeon).", "phonopy, phonon spectrum and thermal properties from given force constants (6 atoms): 2 s on 4 vCPUs (AMD EPYC).", "phonopy, phonon density of states from given force constants (6 atoms): 2 s on 4 vCPUs (AMD EPYC).", "Together these used 5.2 vCPU-hours."]}}